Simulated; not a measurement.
{"film": "amorphous InGaZnO₄", "defect": "one H in an oxygen vacancy", "series": "Single H atoms in oxygen vacancies in amorphous InGaZnO₄, from site to site", "method": "Plane-wave PAW DFT in our DFT code, at the one k-point (¼, ¼, ¼) and at the film's own fixed lattice. r²SCAN found the structures, with the middle of a smooth cutoff at 330 eV in the searches and then at 540 eV. HSE06, DD-PBE0 and HISS are single points at those structures, at 510 eV. DD-PBE0 has 1/ε∞ = 0.276 of exact exchange, by the film's calculated ε∞, and HISS is a double range-separated hybrid. An even number of electrons was relaxed without spin, and then tested for a lower magnetic state in r²SCAN, but in the hybrids only at saddles with a narrow gap. \"HSE06, relaxed\" is no single point, but has each structure converged again in HSE06. At each charge DFT relaxed starting structures about the site, and for a full shell that stayed there a learned potential proposed more. The lowest form at the site was taken, which needn't be the lowest in the cell. Where hops were searched, it then settled, step by step, into any lower minimum that it reaches with its electrons kept, either over less than 0.2 eV or, if that minimum is no hop away, by a way no higher than its lowest hop. Values are for the settled form unless they say otherwise. Only forms with the H on metal were searched, and a hydroxyl beside trapped electrons may lie lower. Further electrons count as the defect's if a metal within 4.2 Å of the H has a good share of them, so their trap may be a new bond beside it. Some starts at −1 moved metals or an O by 1 to 3 Å to make room for one, and how fast such a form arises is unknown. The learned potential followed up only the first round of those starts, and only where that gave a new or lower form. A formation energy has the Fermi level at the conduction edge, counts O from ½O₂ and H from ½H₂ at rest, and has Kumagai and Oba's correction for a charge's images. A level (q/q′) is the Fermi level at which those charges tie. Levels are counted from the same method's conduction edge in the perfect cell, with its atoms at rest, so a negative one is in the gap and a positive one in the band. That edge is at Γ, from a 2×2×2 mesh. Electrons that spread over more than a quarter of the atoms are the band's, and give no value. Atoms' shares and charges, lengths and harmonic wavenumbers are r²SCAN's. A free energy adds the ideal gas and three modes for each atom that comes or goes, and no other change in the film's vibrations or edges. To see whether the glass itself had relaxed, each full shell's form was undone, with any missing O put back in the best of up to 25 holes. A form one hop away wasn't, and may include such a gain. It's the end of one of the lowest few hops, and others may end lower. In, Ga and Zn count as bonded to O within 2.65, 2.35 and 2.5 Å, and to H within 2.45, 2.2 and 2.25. A bond to O is broken or made if it passes that by 0.15 Å on both sides. Coordinates are in Å from the O, the vacant site, the H or the middle of two H.", "film's_making": "The film is modelled by 8 cubic, periodic and stoichiometric cells of 168 atoms, with no surface and no hydrogen of their own. A learned potential cooled each from a melt, at 10 K/ps from 1,900 to 700 K, at no pressure. r²SCAN relaxed the cells to zero pressure, though a cube keeps a shear stress of about 1 GPa, and aged them: it put a vacancy (neutral, and +2) or a proton at each O, or a hydride beside each metal atom, relaxed, undid that and relaxed again, and kept any form that was over 0.04 eV lower with no O–O or metal–metal bond. A wider search can still find lower ones. A sputtered or ALD film isn't made so, and its structure may differ.", "known_errors": "At 34 sites r²SCAN's search was repeated with twice the effort and another seed. Of their 60 forms, 49 kept their energy within 0.05 eV. Seven came out lower, by up to 0.4 eV (about 30% of r²SCAN's gap), and four higher, by up to 0.75. Forms in five compositions were relaxed again in cells eight times as large, in r²SCAN at the lower cutoff and with no new search. Some bare vacancies then gave their electrons to the band, and fell by 0.4 to 1.5 eV (30% of r²SCAN's gap or more), so the small cell can hold forms that a film wouldn't. They were all three neutral ones whose filled level lay within 0.3 eV of the conduction edge, three of 13 from there to 0.7, and seven of nine at +1 within 0.6, but none of 13 deeper forms. With electrons kept at the defect, 39 levels moved by 0.05 eV (root mean square; 4% of that gap), and 81 formation energies by 0.06, but 20 others, in which more than five atoms move over 0.5 Å, by 0.18 (15%). At the same structures, 16 r²SCAN levels differed in VASP by 0.04 eV, and 40 formation energies by 0.07 (root mean squares; 3 and 5% of the gap). From each method's conduction edge, 29 levels lay on average 0.57 eV higher in r²SCAN than in the RPA with G₀W₀'s edge, and 0.40 higher in HSE06 (19 and 14% of G₀W₀'s gap). DD-PBE0's and HISS's differed from the RPA's by 2 and 5% of it (root mean squares), though their gaps are 17% wider. Those tests were made before starts that rearrange the film were added at −1. With about twice the starts, that form's energy then stayed within 0.05 eV at 11 of 16 sites, fell at two, by up to 0.7 eV (about half of r²SCAN's gap), and rose at three, by up to 0.5. In cells eight times as large, 20 forms with two electrons trapped beside one H were relaxed again too. Five of the nine whose filled level lay over r²SCAN's conduction edge or within 0.3 eV of it gave them to the band, but none of 11 deeper ones. With their electrons kept, their levels moved by 0.05 eV (root mean square; 3% of r²SCAN's gap). ", "lab_check": "We found no measured thermodynamic level or formation energy of this defect in an amorphous film, so those and their trends with composition are unchecked. In crystalline ZnO, r²SCAN makes H on an O site a shallow donor, as is observed. Five of hydrogen's harmonic wavenumbers in crystalline ZnO and In₂O₃ were 5.3% from measured ones in r²SCAN (root mean square, with the stretches' anharmonicity taken out), which just misses our bar of 5%. This defect's two were 8% low and 5% high. HSE06's gap of amorphous InGaZnO₄ is 21% under measured ones, and DD-PBE0's and HISS's are 8 to 9% over.", "cell": {"atoms": "In24 Ga24 Zn24 O96", "side_Å": 12.93, "film's_density_g/cm³": 5.84}, "site": "cell 2, site 136 (GaZn2), an O that was chosen at random, apart from its cell's others", "that_O_in_the_perfect_film": {"its_metals_(and_how_many_O_each_has)": "Ga at 1.83 Å (4 O), Zn at 1.93 Å (4 O), Zn at 1.96 Å (4 O)", "Bader_charge_e": -1.29, "electron's_potential_energy_over_the_mean_at_O_eV": 0.13, "atoms_within_3.5_Å_xyz": "O 0.00 0.00 0.00; Ga 0.55 -0.22 -1.73; Zn 0.73 -1.44 1.06; Zn -1.72 0.61 0.72; O 1.42 -1.90 -1.74; O -0.40 -2.96 0.06; O 1.98 0.83 -2.27; O -0.70 -0.39 -3.04; O -3.03 -0.86 -0.35; O 0.61 2.61 1.87; O -1.88 0.91 2.60; O 0.61 -1.49 2.95; Zn -2.15 -2.43 -1.00; O -2.95 1.82 -0.26; O 2.73 -1.93 1.01"}, "cell's_gap_eV": {"r²SCAN": 1.43, "HSE06": 2.58, "DD-PBE0": 3.53, "HISS": 3.49, "HSE06, relaxed": 2.64}, "calculated_static_permittivity_in_the_correction": 13.1, "charges": [{"charge": "+1", "starting_structures": "25", "hydrogen_is": "H on metal", "hydrogen": [{"nearest_O_Å": 2.773, "its_metals": "Zn at 1.57 Å (2 O), Zn at 1.82 Å (4 O)", "Bader_charge_e": -0.36}], "from_the_chosen_site_Å": 0.88, "film's_change": {"furthest_move": "Ga by 1.75 Å", "move_over_0.5_Å": "2 Ga, 5 Zn and 8 O", "bonds_broken": "5 Zn–O", "bonds_made": "1 In–O, 2 Ga–O and 3 Zn–O"}, "atoms_within_3.5_Å_xyz": "H 0.00 0.00 0.00; Zn 0.62 -1.35 0.52; Zn -1.69 0.47 0.48; O -1.19 1.02 2.29; O -2.55 -0.90 -1.07; O 0.04 -2.88 -0.61; O -2.41 1.79 -0.77; O 1.31 2.60 1.18; O 1.54 -2.03 2.01; Zn -1.73 -2.48 -1.70", "H's_wavenumbers_cm⁻¹": [1717, 830, 543], "formation_energy_eV": {"r²SCAN": 2.28, "HSE06": 2.46, "DD-PBE0": 2.84, "HISS": 2.92, "HSE06, relaxed": 2.49}, "of_which_the_images'_correction_in_r²SCAN_eV": 0.06, "to_add_for_a_free_energy_eV": {"note": "Those two gases can't be in equilibrium together. In H₂, water sets a far lower potential for O, which wasn't calculated."}}, {"charge": "0", "starting_structures": "11, of which 4 gave electrons to the conduction band", "hydrogen_is": "H on metal", "hydrogen": [{"nearest_O_Å": 2.818, "its_metals": "Zn at 1.71 Å (3 O), Zn at 1.76 Å (3 O)", "Bader_charge_e": -0.44}], "trapped_electrons": {"of_the_highest_filled_level": "Ga with 3 O has 34% (and gains 0.59 e)"}, "from_the_chosen_site_Å": 0.66, "film's_change": {"furthest_move": "Zn by 0.56 Å", "move_over_0.5_Å": "1 Zn", "bonds_made": "1 Zn–O"}, "trapped_electrons'_Kohn–Sham_level_eV": {"r²SCAN": 0.18, "HSE06": -0.27, "DD-PBE0": -1.11, "HISS": -0.77, "HSE06, relaxed": -0.36}, "formation_energy_eV": {"r²SCAN": 4.63, "HSE06": 4.64, "DD-PBE0": 4.68, "HISS": 4.99, "HSE06, relaxed": 4.63}}, {"charge": "−1", "starting_structures": "57, of which 24 gave electrons to the conduction band, 3 went to another place or bonding and 4 trapped their charge elsewhere in the film", "hydrogen_is": "H on metal", "hydrogen": [{"nearest_O_Å": 2.633, "its_metals": "Zn at 1.62 Å (4 O), Zn at 1.70 Å (2 O)", "Bader_charge_e": -0.44}], "trapped_electrons": {"of_the_highest_filled_level": "Ga with 3 O has 24% (and gains 0.89 e), Zn with 2 O has 16% (and gains 0.42 e), Zn with 4 O has 5% (and gains 0.14 e)", "closest_of_those_metals": "Ga–Zn at 2.51 Å, against 3.05 in the perfect film"}, "from_the_chosen_site_Å": 2.13, "film's_change": {"furthest_move": "Zn by 0.98 Å", "move_over_0.5_Å": "3 Zn and 1 O", "bonds_broken": "1 Zn–O", "bonds_made": "2 Zn–O"}, "atoms_within_3.5_Å_xyz": "H 0.00 0.00 0.00; Zn -1.06 1.22 -0.09; Zn 1.63 -0.24 -0.41; O 2.10 -0.59 1.48; O -1.86 -0.16 -1.92; O 1.07 -2.13 -1.37; O -0.68 2.19 1.61; O -2.76 0.32 0.80; Zn -0.71 -1.60 -2.34; Ga -1.73 1.02 2.60; O -1.65 2.54 -1.43; O -1.75 -2.76 -0.97; In -3.18 -1.23 -0.56; Ga 2.04 0.51 -2.78", "H's_wavenumbers_cm⁻¹": [1758, 785, 628], "trapped_electrons'_Kohn–Sham_level_eV": {"r²SCAN": -0.37, "HSE06": -1.03, "DD-PBE0": -1.9, "HISS": -1.59, "HSE06, relaxed": -1.06}, "formation_energy_eV": {"r²SCAN": 4.94, "HSE06": 4.75, "DD-PBE0": 4.39, "HISS": 4.8, "HSE06, relaxed": 4.71}, "of_which_the_images'_correction_in_r²SCAN_eV": 0.11, "to_add_for_a_free_energy_eV": {"note": "Those two gases can't be in equilibrium together. In H₂, water sets a far lower potential for O, which wasn't calculated."}}], "level_(+1/−1)_from_the_conduction_edge_eV": {"r²SCAN": 1.33, "HSE06": 1.14, "DD-PBE0": 0.77, "HISS": 0.94, "HSE06, relaxed": 1.11}, "stable_charge_at_the_conduction_edge,_before_any_hop": {"r²SCAN": "+1", "HSE06": "+1", "DD-PBE0": "+1", "HISS": "+1", "HSE06, relaxed": "+1"}, "those_methods_agree_on_it": true, "formation_energy_of_this_site's_vacancy_with_no_H,_before_any_settling_elsewhere,_by_charge_eV": {"+2": {"r²SCAN": 2.44, "HSE06": 2.8, "DD-PBE0": 3.6, "HISS": 3.8, "HSE06, relaxed": 2.88}, "0": {"r²SCAN": 3.41, "HSE06": 3.41, "DD-PBE0": 3.42, "HISS": 3.7, "HSE06, relaxed": 3.39}}, "energy_of_filling_it_from_H₂,_for_each_H,_with_electrons_at_the_conduction_edge_eV": {"from charge 0 to +1": {"r²SCAN": -1.13, "HSE06": -0.95, "DD-PBE0": -0.59, "HISS": -0.78, "HSE06, relaxed": -0.91}, "from charge +2 to +1": {"r²SCAN": -0.16, "HSE06": -0.34, "DD-PBE0": -0.77, "HISS": -0.88, "HSE06, relaxed": -0.4}}, "notes": ["At charge +1, the film doesn't go back once the defect is undone, but in r²SCAN stays 0.44 eV over where it began.", "At charge 0, in r²SCAN, HSE06 and relaxed HSE06, the highest filled level lies over the conduction edge or within 0.6 eV of it, so in a larger cell the band may take its electrons.", "At charge −1, a start in which the vacancy or its H went to another place or bonding lay 0.2 eV lower in the search."], "note_on_the_runs": "A run of rough relaxations has up to four, with the time of all and the steps of the longest.", "run_times": ["rough r²SCAN relaxations of a search, in our DFT code, 48 runs (168 atoms): 65 to 2,150 s each on 4 vCPUs (AMD EPYC, Intel Xeon).", "relaxations with a learned potential, and not DFT, 2 runs (168 atoms): 6 to 8 s each on one shared H100.", "rough r²SCAN relaxations of a search, in our DFT code, 9 runs (168 atoms): 51 to 567 s each on 8 vCPUs (AMD EPYC).", "r²SCAN relaxation and single point, in our DFT code, 6 runs (168 atoms): 148 to 878 s each on 8 vCPUs (AMD EPYC, Intel Xeon).", "single points in HSE06, DD-PBE0, HISS, with the search for lower states, in our DFT code (168 atoms): 58 s on one H200.", "HSE06 relaxation and single point, in our DFT code, 2 runs (168 atoms): 28 to 33 s each on one H200.", "r²SCAN force constants by finite differences, in our DFT code, 3 runs (168 atoms): 248 to 412 s each on 8 vCPUs (AMD EPYC, Intel Xeon).", "single points in HSE06, DD-PBE0, HISS, with the search for lower states, in our DFT code, 3 runs (168 atoms): 45 to 113 s each on one H100.", "HSE06 relaxation and single point, in our DFT code, 2 runs (168 atoms): 23 to 46 s each on one H100.", "the molecule O₂ in each method, in our DFT code (2 atoms): 231 s on 8 vCPUs (AMD EPYC).", "the molecule H₂ in each method, in our DFT code (2 atoms): 114 s on 8 vCPUs (AMD EPYC).", "single points in r²SCAN, HSE06, DD-PBE0, HISS, with the search for lower states, in our DFT code (168 atoms): 114 s on one H200.", "single points in HSE06, with the search for lower states, in our DFT code (168 atoms): 34 s on one H200."]}